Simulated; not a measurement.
{"formula": "YMnO3", "space_group": "P6_3cm", "property": "relaxed structure and ground state", "method": {"name": "PBE+U (U = 3.9 eV on Mn)", "program": "dft", "in_general": "The crystal is relaxed with density functional theory in a plane-wave PAW code, using PBE+U, with spin. That is PBE, a GGA functional, with Dudarev's U of 2.4 eV on V, 2.8 eV on Cr, 3.9 eV on Mn, 3.5 eV on Fe, 3.32 eV on Co, 6.2 eV on Ni, 4.38 eV on Mo and 6.2 eV on W. DFT starts from a learned potential's guess (PET-MAD or PET-OMat) where that lies near the starting structure, and from the starting structure too where the guess goes far. A few collinear magnetic orders are tried wherever a moment survives, and the relaxation keeps the starting symmetry unless such an order, or an order of the orbitals, lowers it. All this is at 0 K, for perfectly ordered crystals, without zero-point energy, spin–orbit coupling or long-range dispersion forces. Each U acts on the metal's d orbitals, made orthogonal to its neighbours' orbitals. The values are those that Wang et al. use (2021, Sci. Rep. 11, 15496), but we refitted V's, Cr's and Fe's to measured enthalpies, since theirs act on other orbitals and are too strong on these. With a U the d electrons can settle in several states. So where a magnetic ion's electrons have a choice of orbitals, or a magnet has little or no gap, the DFT code searches for the lowest state within the cell. Where its orbitals have less symmetry than the crystal, the atoms are free to follow.", "caveats": ["The reference energies of O₂, F₂, Cl₂ and each metal with a U, and most values of U, were fitted to measured formation enthalpies, which may have included this crystal's."]}, "caution": "Some of these results are doubtful; see the notes after them.", "values": {"volume_Å3_per_atom": 12.88, "density_g_per_cm3": 4.95, "formation_energy_eV_per_atom": -2.971, "band_gap_eV": 0.0, "magnetic_order": "ferromagnetic", "net_spin_moment_μB_per_formula_unit": 4.0, "largest_atomic_spin_moment_μB": 3.39}, "structure": {"cell": {"a": 6.223, "c": 11.519}, "sites": [["Y", "2a", 0, 0, 0], ["Y", "4b", "1/3", "2/3", 0.0421], ["Mn", "6c", 0.3336, 0, 0.2741], ["O", "2a", 0, 0, 0.2982], ["O", "4b", "1/3", "2/3", 0.2541], ["O", "6c", 0.3082, 0, 0.1096], ["O", "6c", 0.3582, 0, 0.4385]], "relaxed_in": "PBE+U (U = 3.9 eV on Mn)", "starting_structure": "a measured one from the Crystallography Open Database", "before_relaxation": {"space_group": "P6_3cm", "cell": {"a": 6.139, "c": 11.407}, "sites": [["Y", "2a", 0, 0, 0], ["Y", "4b", "1/3", "2/3", 0.0408], ["Mn", "6c", 0.3352, 0, 0.2743], ["O", "2a", 0, 0, 0.2961], ["O", "4b", "1/3", "2/3", 0.2557], ["O", "6c", 0.3083, 0, 0.1116], ["O", "6c", 0.3587, 0, 0.4371]]}}, "measured": ["Measured at 293 K: a = 6.139 Å and c = 11.407 Å (Acta Crystallographica C, 2001; COD 2011820). The relaxed volume is 3.8% larger. In the measured cell, the relaxed fractional coordinates put every atom within 0.03 Å of its measured place."], "notes_on_the_results": {"notes": ["Relaxed YMnO₃: space group P6_3cm, 30 atoms in the primitive cell, 12.88 Å³ per atom, 4.95 g/cm³", "Neighbours: Y1 and Y2 have 7 O at 2.29 to 2.44 Å. Mn has 5 O (2 at 1.90 and 3 at 2.09 Å) [MnO₅ trigonal bipyramid]. O1 and O2 have 3 Mn at 2.09 Å and 1 Y at 2.33 to 2.44 Å. O3 and O4 have 1 Mn at 1.90 Å and 3 Y at 2.29 to 2.34 Å. The shortest Y–Mn distance is 3.33 Å, Mn–Mn 3.59 Å and Y–Y 3.59 Å.", "Formation energy: −2.971 eV per atom, from hcp Y (space group P6_3/mmc), Mn's fitted energy and O₂'s fitted energy.", "Magnetism: undecided, since the lowest states are too close to rank with confidence. One has opposed spins and no net moment, and the results here are for another, which is ferromagnetic, with a net moment of 4.00 μB per formula unit (μ₀M = 0.724 T). The moments within atomic spheres, whose radii are about 0.4 of each atom's shortest bond and so grow with it, are Mn 3.39, O1 −0.03, O2 −0.04, O3 −0.03 μB.", "This is the lowest state found from 14 collinear starts. On the structure relaxed from parallel spins, rougher runs with fewer k-points give the states these energies in meV per Mn, by the share of Mn–Mn pairs that are opposed: parallel, 0; none at 3.59 Å and half at 6.12 Å, +0.7; none at 3.59 Å and all at 6.12 Å, +1.4; 1/3 at 3.59 Å and 1/3 at 6.12 Å, +4.5. With the full k-points, and relaxed only where that promised a gain, the best other state lies 0.7 meV per Mn higher. The list leaves out further states, from +4.9 up.", "Occupations of the d shells' natural orbitals, out of 1 for each spin, with U = 3.9 eV on Mn: Mn, majority 1.00 × 2, 0.99 × 2, 0.56 and minority 0.23, 0.08 × 2, 0.07 × 2.", "These electrons may settle in several states, and this is the lowest that a search found in this cell.", "Band gap (PBE+U): none, or under 0.05 eV, as the valence and conduction bands touch or nearly do. The density of states at the Fermi level, averaged over about 0.1 eV, is under 0.02 per eV per atom. It is a half-metal: the minority spin has a gap of 3.72 eV, with the Fermi level 1.28 eV above the gap's lower edge."]}, "run_times": {"this_calculation": ["PBE+U single point, 8 runs (30 atoms, spin-polarised): from 12 s (18 k-points, light settings) to 38 s (108 k-points, light settings) on 4 vCPUs (AMD EPYC), summing to 3.4 min.", "PBE+U single point, 18 runs (spin-polarised): from 21 s (30 atoms, 75 k-points, light settings) to 6.0 min (120 atoms, 48 k-points, light settings) on 16 vCPUs, summing to 28 min.", "PBE+U search for the lowest filling of the orbitals, 2 runs (30 atoms, 18 k-points, spin-polarised, light settings): 15 to 42 s each on 4 vCPUs (AMD EPYC).", "PBE+U relaxation, 3 runs (30 atoms, spin-polarised): from 57 s (32 k-points, 5 steps) to 1.8 min (144 k-points, 5 steps) on 16 vCPUs, summing to 4.0 min.", "PBE+U single point with band energies, 5 runs (30 atoms, 384 k-points, spin-polarised): from 51 s (bands at 17 k-points) to 9.2 min (bands at 190 k-points) on 16 vCPUs, summing to 15 min.", "Together these used 13 vCPU-hours."]}}